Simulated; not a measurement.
{"formula": "Cu9Al4", "space_group": "P-43m", "property": "electric field gradients and quadrupole couplings", "method": {"name": "r²SCAN", "program": "dft", "known_error": "In our tests on 74 crystals, 83 quadrupole couplings of various elements lay typically 10% from the measured ones, and within 25% four times in five, though small ones can be far off."}, "notes": ["The gradients are for atoms at rest. Vzz is the tensor's principal value of largest size. A coupling is the size of eQVzz/h, for the isotope's tabulated quadrupole moment Q (Stone, IAEA, INDC(NDS)-0833, 2021). A site's number counts its element's sites in the structure's order."], "caution": "Some of these results are doubtful; see the notes after them.", "structure": {"cell": {"a": 8.624}, "sites": [["Cu", "4e", 0.1051, 0.1051, 0.1051], ["Cu", "4e", 0.3308, 0.3308, 0.3308], ["Cu", "4e", 0.8255, 0.8255, 0.8255], ["Cu", "6f", 0.355, 0, 0], ["Cu", "6g", 0.1443, 0.5, 0.5], ["Cu", "12i", 0.1839, 0.1839, 0.5315], ["Al", "4e", 0.6208, 0.6208, 0.6208], ["Al", "12i", 0.3094, 0.3094, 0.0351]], "relaxed_in": "r²SCAN", "starting_structure": "a calculated one from the Materials Project"}, "values": {"sites": {"Cu1": {"Vzz_1e21_V_per_m2": 3.31, "asymmetry": 0.0, "Vzz_axis": "along ⟨111⟩", "isotope": "63Cu", "quadrupole_coupling_size_MHz": 17.6, "highest_NQR_line_MHz": 8.79}, "Cu2": {"Vzz_1e21_V_per_m2": 3.58, "asymmetry": 0.0, "Vzz_axis": "along ⟨111⟩", "isotope": "63Cu", "quadrupole_coupling_size_MHz": 19.1, "highest_NQR_line_MHz": 9.53}, "Cu3": {"Vzz_1e21_V_per_m2": -0.4, "asymmetry": 0.0, "Vzz_axis": "along ⟨111⟩", "isotope": "63Cu", "quadrupole_coupling_size_MHz": 2.1, "highest_NQR_line_MHz": 1.05}, "Cu4": {"Vzz_1e21_V_per_m2": 3.39, "asymmetry": 0.59, "Vzz_axis": "along ⟨110⟩", "isotope": "63Cu", "quadrupole_coupling_size_MHz": 18.1, "highest_NQR_line_MHz": 9.53}, "Cu5": {"Vzz_1e21_V_per_m2": 0.94, "asymmetry": 0.89, "Vzz_axis": "along ⟨110⟩", "isotope": "63Cu", "quadrupole_coupling_size_MHz": 4.99, "highest_NQR_line_MHz": 2.81}, "Cu6": {"Vzz_1e21_V_per_m2": -3.75, "asymmetry": 0.53, "Vzz_axis": "towards a neighbouring Cu", "isotope": "63Cu", "quadrupole_coupling_size_MHz": 19.9, "highest_NQR_line_MHz": 10.4}, "Al1": {"Vzz_1e21_V_per_m2": 1.87, "asymmetry": 0.0, "isotope": "27Al", "quadrupole_coupling_size_MHz": 6.62, "highest_NQR_line_MHz": 1.99}, "Al2": {"Vzz_1e21_V_per_m2": -2.0, "asymmetry": 0.35, "isotope": "27Al", "quadrupole_coupling_size_MHz": 7.1, "highest_NQR_line_MHz": 2.08}}}, "ground_state": {"method": "r²SCAN", "program": "dft", "energy_above_hull_meV_per_atom": 0, "magnetic_order": "none"}, "notes_on_the_results": {"notes": ["By Löwdin's projections, Cu2's d orbitals hold 9.72 electrons, and dxy + dx²−y² − (dxz + dyz)/2 − dz² is +0.01, with z along the axis of Vzz; Cu4's d orbitals hold 9.75 electrons, and dxy + dx²−y² − (dxz + dyz)/2 − dz² is +0.01, with z along the axis of Vzz; Cu6's d orbitals hold 9.74 electrons, and dxy + dx²−y² − (dxz + dyz)/2 − dz² is 0.00, with z along the axis of Vzz. These counts move charge from anions to cations, so they compare only between sites with like neighbours, and to about 0.03 electron. A positive imbalance makes Vzz more positive, but uneven p orbitals, which aren't counted, often outweigh it.", "At Al1 and Al2, a coarser mesh of k-points may change the gradient by up to a quarter, or by 0.04 × 10²¹ V/m² where it is small.", "Where the asymmetry is near 1, Vzz's sign and axis say little."]}, "run_times": {"this_property": ["r²SCAN single point with electric field gradients, 2 runs (52 atoms): 48 s (5×5×5 k-mesh) and 89 s (256 k-points) on 16 vCPUs (AMD EPYC).", "r²SCAN single point (52 atoms, 128 k-points): 71 s on 16 vCPUs (AMD EPYC).", "Together these used 55 vCPU-minutes."]}}